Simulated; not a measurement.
{"formula": "Mn6O5F7", "space_group": "Amm2", "property": "magnetic ground state among collinear orders", "method": {"name": "r²SCAN+U (U = 1.7 eV on Mn)", "program": "dft", "known_error": "On oxides and halides with a U in our tests, it told rightly whether a magnet has a net moment or is an antiferromagnet in 158 of 184, missed measured ordered moments by 0.3 μB on average, and gave an order to 10 of 11 that really have none. Its competing phases and elements may have used any of our builds. Put on one zero, their energies agreed within 0.13 meV per atom in nine of ten, but about one magnetic run in fifty ended in another state."}, "notes": ["The moments are spins alone, and a site's is that within a sphere whose radius is about 0.4 of its atom's shortest bond.", "A label such as Mn1 counts that element's sites, in the structure's order."], "caution": "Some of these results are doubtful; see the notes after them.", "structure": {"cell": {"a": 9.193, "b": 7.145, "c": 6.257}, "sites": [["Mn", "2a", 0, 0, 0], ["Mn", "2b", 0.5, 0, 0.471], ["Mn", "4c", 0.1762, 0, 0.4695], ["Mn", "4c", 0.3351, 0, 0.9705], ["O", "2a", 0, 0, 0.2923], ["O", "4c", 0.3355, 0, 0.6689], ["O", "4c", 0.3367, 0, 0.2715], ["F", "2a", 0, 0, 0.6831], ["F", "4e", 0.5, 0.1879, 0.97], ["F", "8f", 0.1644, 0.1894, 0.9776]], "relaxed_in": "r²SCAN+U (U = 1.7 eV on Mn)", "starting_structure": "a calculated one from the Materials Project"}, "values": {"magnetic_order": "antiferromagnetic", "kind_of_order_is_decided_in_this_method": false, "net_moment_μB_per_formula_unit": 0.0, "site_moments_μB": {"Mn1": [3.49, -3.49], "Mn2": [3.51, -3.51], "Mn3": [3.6, -3.6], "Mn4": [3.46, -3.46], "O1": [0.11, -0.11], "O2": [0.05, -0.05], "O3": [0.06, -0.06]}, "list_of_orders": [{"order": "the ground state's order (spins opposed in none of the Mn2–Mn3 pairs at 2.98 Å, none of the Mn3–Mn4 pairs at 3.46 Å, all at 3.86 Å, all of the Mn2–Mn4 pairs at 3.88 Å and all of the Mn1–Mn3 pairs at 3.93 Å)", "energy_meV_per_magnetic_atom": -2.9}, {"order": "parallel spins", "energy_meV_per_magnetic_atom": 0}, {"order": "spins opposed in all of the Mn2–Mn3 pairs at 2.98 Å, none of the Mn3–Mn4 pairs at 3.46 Å, none at 3.86 Å, all of the Mn2–Mn4 pairs at 3.88 Å and none of the Mn1–Mn3 pairs at 3.93 Å", "energy_meV_per_magnetic_atom": 1.2}]}, "ground_state": {"method": "r²SCAN+U", "program": "dft", "energy_above_hull_meV_per_atom": 38}, "notes_on_the_results": {"notes": ["By their coarse meshes of k-points, the list's energies can be several meV off.", "The magnetic order is undecided, since the lowest states are too close to rank with confidence. One of them has a net moment of 25.0 μB per formula unit, and the values are for another. Spins are parallel out to 3.69 Å, and opposed in all of the Mn3–Mn4 pairs at 3.86 Å and in all of the Mn2–Mn4 pairs at 3.88 Å. The spins form alternating (010) layers, 3.6 Å apart.", "This is the lowest state found from 38 collinear starts. The list's distances and energies, per Mn, are from rougher runs with fewer k-points, on the structure relaxed from parallel spins. With the two compared states relaxed and with the full k-points, this state lies 3.5 meV per Mn below parallel spins. The list leaves out further states, from +2.9 up.", "The electrons with a U may settle in several states, and this is the lowest that a search found in this cell.", "The crystal comes out as a metal with its U, which suits insulators: a U favours moments, and an order of charges or orbitals that would open a gap can be missed."]}}